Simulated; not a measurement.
{"step": "SiH2N(CH3)2* → SiHN(CH3)2* + H*", "face": "Ti₅Si₃(0001)", "about": "Part of a network of reactions for the thermal atomic layer deposition of Ti5Si3 on itself. The slab was cut from the crystal at rev-vdW-DF2's lattice (a = 7.444, c = 5.105 Å), and is 7.7 Å thick, with its lowest 53% of atoms held and Si and Ti outermost. In rev-vdW-DF2 it had the lowest surface energy of 13 endings of 3 low-index faces that aren't polar, each in its smallest cell, at chemical potentials midway between those of the film's equilibria with its two neighbouring solids. It's a magnet in rev-vdW-DF2, with up to 0.3 μB on an atom, and the learned potentials that proposed its structures take no spin. In rev-vdW-DF2's tests of this slab with Cl, CO and an adatom, a finer k-mesh than the energies' moved an energy of adsorption by up to 0.005 eV (0.2%), and more held layers by 0.08 eV (3.8%), where the percentages are of those energies' mean size. The moments lie in the slab's held underside, and the calculated crystal has none. They vary by a few μB a cell with the method and the k-mesh, at little cost in energy. r²SCAN+rVV10 would make the clean slab a stronger magnet, and 10 meV an atom lower than without spin, but that state isn't used.", "method": "Plane-wave PAW DFT in our DFT code. rev-vdW-DF2 made the structures and vibrations, from starts that learned potentials proposed, and r²SCAN+rVV10, optB88-vdW and RPBE are single points on those structures. optB88-vdW is close kin to rev-vdW-DF2, so their agreement shows little, and RPBE has no dispersion, so it binds large fragments too weakly. A star marks what is adsorbed. Each fragment is alone in its cell on a clean face, where a film that grows is crowded and rough. Energies are electronic, with no zero-point energy unless they say so. The slab is Ti54Si36, with its lowest 48 atoms held, in a cell of 1.44 nm² by 25 Å, with a dipole correction. Its k-mesh is 2×2 shifted for structures and 3×3 shifted for energies, which are extrapolated from a Gaussian smearing of 0.2 eV. Each energy had a search for lower electronic states. rev-vdW-DF2's also tested for a magnet, and the other methods have spin only where it found one. Wavenumbers are with the slab held still, so by the reduced mass the stretch of a bond to one of its atoms is too low, by up to about half where that atom is much the lighter. Reactants and products are each at their lowest found, and apart, from runs that aren't among those timed here. Atoms count as bonded within 1.22 times the sum of their covalent radii plus 0.1 Å, and hollows of different stacking aren't told apart.", "search": "The learned potential PET-MAD began 18 scans and 40 guesses with the bonds half made, and refined the lowest, which it also tried at 24 other places. Another learned potential climbed from 32 copies of the lowest tops. DFT tried 1 of the lowest paths, and a lower one may exist. Moves between sites and conformers are taken to be faster than the step. One calculator jumped between all these structures, which is the likely cause of any warning on its trajectory's energy.", "known_errors": ["Against 15 barriers of small molecules on Ru, Rh, Ir and NiAl, derived from measurements (three are those of functionals that match molecular beams, one of them RPBE), the mean absolute error was 0.41 eV (46% of the mean size) in rev-vdW-DF2, 0.50 (55%) in r²SCAN+rVV10, 0.35 (39%) in optB88-vdW and 0.16 (18%) in RPBE. On average rev-vdW-DF2 put the 7 from the gas 0.56 eV (77%) too low, the 5 splittings on the surface 0.29 eV (31%) too low and the 3 recombinations 0.28 eV (22%) too high. In rev-vdW-DF2, 29 differences between them of over 0.2 eV (0.87 on average) were 58% off, and 86% had the right sign. So rev-vdW-DF2 missed our pass mark (0.2 eV and 25%, with differences under 50% off and 85% right in sign). RPBE met it. Trends between faces are barely tested. No measured case had a halogen, a precursor or a large ligand, or was on Mo or a silicide.", "A random 162 steps were searched again on PET-MAD alone, about three times as hard and from another seed. In rev-vdW-DF2 its top was over 0.1 eV lower (about 14% of a typical barrier) in 24, and that much higher in 11. Only 10 of the lower ones were converged saddles that lead to the products, and those were at most 0.5 eV lower.", "As a test of the program alone, VASP made r²SCAN+rVV10 single points on the same structures for 1099 steps of smaller fragments without spin. Its barriers differed from our DFT code's by a mean 0.004 eV (0.6% of their mean size), and by at most 0.03."], "outcome": "The top is a saddle that was converged on DFT's forces, with a negative curvature along its mode. DFT relaxations from its two sides gave the structures before and after it. Those could stop at 0.05 eV/Å, so either may be a shelf and no true minimum.", "top_above_the_reactants_eV": {"rev-vdW-DF2": 0.41, "r²SCAN+rVV10": 0.53, "optB88-vdW": 0.42, "RPBE": 0.56, "range": "0.15 eV, 31% of their mean size (0.12 eV without RPBE)"}, "reaction_energy_eV": {"rev-vdW-DF2": -0.75, "r²SCAN+rVV10": -0.76, "optB88-vdW": -0.73, "RPBE": -0.67, "range": "0.09 eV, 12% of their mean size (0.03 eV without RPBE)", "signs": "agree"}, "rates": {"about": "By transition-state theory, at kT/h over the highest in free energy of the top and the two sides, with no tunnelling, diffusion or count of equivalent paths. Where two fragments meet, a constant is per site, and is to be multiplied by both coverages. The adsorbate's atoms vibrate harmonically on a rigid slab, with imaginary modes and those under 50 cm⁻¹ raised to that, which understates the entropy of what is loosely bound.", "°C": [200, 300, 400], "forward": {"rev-vdW-DF2_zero_point_change_to_the_top_eV": -0.03, "rev-vdW-DF2_prefactor_over_the_top_at_300_°C_per_s": "6.6e+12", "log10_rate_constant_per_s": {"rev-vdW-DF2": [8.8, 9.5, 10.0], "r²SCAN+rVV10": [7.5, 8.4, 9.1], "optB88-vdW": [8.7, 9.4, 9.9], "RPBE": [7.1, 8.2, 8.9], "range": [1.7, 1.3, 1.1], "range_without_RPBE": [1.3, 1.1, 0.9]}}, "backward": {"rev-vdW-DF2_zero_point_change_to_the_top_eV": -0.02, "rev-vdW-DF2_prefactor_over_the_top_at_300_°C_per_s": "1.0e+13", "log10_rate_constant_per_s": {"rev-vdW-DF2": [0.9, 3.0, 4.6], "r²SCAN+rVV10": [-0.5, 1.9, 3.6], "optB88-vdW": [0.9, 3.1, 4.6], "RPBE": [0.1, 2.4, 4.0], "range": [1.4, 1.2, 1.0], "range_without_RPBE": [1.4, 1.2, 1.0]}}}, "in_rev-vdW-DF2": {"apart": {"SiH2N(CH3)2*": "N to 1 Ti; Si to 3 Ti", "SiHN(CH3)2*": "N to 1 Ti; Si to 3 Ti; H to 1 Ti", "H*": "H to 3 Ti"}, "along_the_path": {"before": {"eV_against_the_top_on_the_structures_mesh": -0.02, "parting_Si10–H11_Å": 1.76, "bonded": "N to 1 Ti; Si to 3 Ti; H to 3 Ti; H to 1 Ti"}, "top": {"eV_against_the_top_on_the_structures_mesh": 0.0, "parting_Si10–H11_Å": 2.01, "bonded": "N to 1 Ti; Si to 3 Ti; H to 3 Ti; H to 1 Ti"}, "after": {"eV_against_the_top_on_the_structures_mesh": -0.49, "parting_Si10–H11_Å": 3.14, "bonded": "N to 1 Ti; Si to 3 Ti; H to 1 Ti (×2)"}}, "at_the_top": {"bonds_to_the_slab_Å": {"N5–Ti(s)": [2.27], "Si10–Ti(s)": [2.48, 2.75, 2.76], "H11–Ti(s)": [1.9, 1.9, 1.91], "H12–Ti(s)": [2.0]}, "own_bonds_Å": {"C1–N5": 1.48, "N5–C6": 1.49, "N5–Si10": 1.84, "Si10–H12": 1.59}, "bader_charge_e": -1.05, "bader_charges_e": {"C1": 0.3, "N5": -1.4, "C6": 0.29, "Si10": 1.03}, "work_function_eV": {"clean": 4.54, "with_it": 4.13}, "d_band_centre_of_the_bonded_atoms_when_clean_eV": 0.95, "moment_of_the_cell_μB": {"clean": 2.07, "with_it": 0.26}, "largest_move_of_a_slab_atom_Å": 0.19, "wavenumbers_cm-1": "531i 96 115 155 191 217 231 244 257 333 360 430 559 655 896 997 1014 1080 1100 1130 1206 1281 1342 1385 1410 1418 1433 1436 1451 1621 2910 2913 2976 2980 3016 3025", "structure_Å": "C1 0.00 0.00 2.94; H2 0.17 -1.08 2.84; H3 0.86 0.53 2.52; H4 -0.09 0.25 4.01; N5 -1.24 0.37 2.22; C6 -2.39 -0.24 2.94; H7 -3.34 0.13 2.54; H8 -2.34 0.00 4.02; H9 -2.37 -1.33 2.81; Si10 -1.51 2.13 1.75; H11 -1.29 1.91 -0.24; H12 0.02 2.56 1.81; Ti(s) -1.27 0.03 -0.02; Ti(s) -2.94 2.88 -0.14; Ti(s) 0.35 2.86 -0.14"}}, "doubts": ["Some of these results are doubtful; see the notes after them."], "notes_on_the_results": {"doubts": ["SiH2N(CH3)2* has no spin in r²SCAN+rVV10, which would make the slab a stronger magnet. Its energy includes rev-vdW-DF2's change with spin less the clean slab's, of -0.01 eV.", "SiH2N(CH3)2* had the program's warning on its electronic state: unconfirmed state.", "SiHN(CH3)2* has no spin in r²SCAN+rVV10, which would make the slab a stronger magnet. Its energy includes rev-vdW-DF2's change with spin less the clean slab's, of -0.01 eV.", "SiHN(CH3)2* had the program's warning on its electronic state: unconfirmed state.", "H* has no spin in r²SCAN+rVV10, which would make the slab a stronger magnet. Its energy includes rev-vdW-DF2's change with spin less the clean slab's, of -0.03 eV.", "H* had the program's warning on its electronic state: changed order, unconfirmed state.", "The top has no spin in r²SCAN+rVV10, which would make the slab a stronger magnet. Its energy includes rev-vdW-DF2's change with spin less the clean slab's, of -0.01 eV.", "The top had the program's warning on its electronic state: unconfirmed state."]}, "run_times": ["a search for a fragment's poses with the learned potential PET-MAD (102 atoms): 680 s on 16 vCPUs (Intel Xeon).", "a search for a step's saddles with the learned potential PET-MAD (102 atoms): 853 s on 16 vCPUs (Intel Xeon).", "rev-vdW-DF2 search for a saddle and its ends in our DFT code, with the learned potential PET-MAD choosing the steps (102 atoms): 1,898 s on 16 vCPUs (Intel Xeon).", "rev-vdW-DF2 relaxation of a slab in our DFT code (90 atoms): 360 s on 16 vCPUs (AMD EPYC).", "rev-vdW-DF2 single point on a slab in our DFT code, with a search for lower electronic states, 4 runs (90 to 102 atoms): 38 to 9,352 s each on 16 vCPUs (AMD EPYC, Intel Xeon).", "r²SCAN+rVV10 single point on a slab in our DFT code, with a search for lower electronic states, 2 runs (90 to 102 atoms): 271 to 334 s each on 16 vCPUs (AMD EPYC, Intel Xeon).", "optB88-vdW single point on a slab in our DFT code, with a search for lower electronic states (90 atoms): 889 s on 16 vCPUs (AMD EPYC).", "RPBE single point on a slab in our DFT code, with a search for lower electronic states (90 atoms): 1,175 s on 16 vCPUs (AMD EPYC).", "searches for saddles and their ends with a learned potential, and not DFT (102 atoms): 33 s on one shared H100.", "rev-vdW-DF2 single point on a slab in our DFT code, with a search for lower electronic states (102 atoms): 1,814 s on 32 vCPUs (Intel Xeon).", "optB88-vdW single point on a slab in our DFT code, with a search for lower electronic states (102 atoms): 668 s on 32 vCPUs (AMD EPYC).", "RPBE single point on a slab in our DFT code, with a search for lower electronic states (102 atoms): 2,998 s on 32 vCPUs (Intel Xeon).", "rev-vdW-DF2 force constants of an adsorbate by finite differences in our DFT code, 2 runs (102 atoms): 1,424 to 1,433 s each on 16 vCPUs (AMD EPYC)."]}